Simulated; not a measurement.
{"formula": "Bi2Te3", "space_group": "R-3m", "property": "a calculation that gave no result", "of": {"calculation": "the electrons' response", "settings": {"functional": "hse06"}}, "method": {"name": "the electrons' response in HSE06, for the crystal as relaxed in r²SCAN+rVV10", "program": "dft"}, "notes": ["The remaining notes are on the crystal's structure and ground state.", "The ground state's two gaps alone don't show whether spin–orbit coupling has inverted the bands.", "Without spin–orbit coupling, the gap in r²SCAN+rVV10 of a compound of Pb, Bi or Po can be far wider than the real one, as it is in PbTe and Bi₂Te₃.", "With spin–orbit coupling a gap in r²SCAN+rVV10 is usually too narrow, unless the bands are inverted, so it needn't be nearer the real one than the gap without."], "caution": "The crystal's structure or ground state is in some doubt; see the notes after the results.", "structure": {"cell": {"a": 4.393, "c": 31.47}, "sites": [["Bi", "6c", 0, 0, 0.3982], ["Te", "3a", 0, 0, 0], ["Te", "6c", 0, 0, 0.2141]], "relaxed_in": "r²SCAN+rVV10", "starting_structure": "a measured one from the Crystallography Open Database"}, "ground_state": {"method": "r²SCAN+rVV10", "program": "dft", "energy_above_hull_meV_per_atom": 0, "magnetic_order": "none"}, "notes_on_the_results": {"notes": ["It was stopped before it finished.", "The remaining notes are on the crystal's structure and ground state.", "Learned potentials relaxed some other structures of this formula and put them higher, and DFT didn't calculate them, so one may still be lower."]}, "run_times": {"this_calculation": ["HSE06 single point (5 atoms, 50 k-points): 15 s on 16 vCPUs (Intel Xeon).", "HSE06 DFPT permittivity and Born charges with their ground state (5 atoms, 50 k-points): 13 min on 16 vCPUs (Intel Xeon).", "HSE06 DFPT permittivity and Born charges with their ground state, unfinished (5 atoms, 256 k-points): 5.0 h on 16 vCPUs (AMD EPYC).", "Together these used 84 vCPU-hours."]}}